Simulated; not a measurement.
{"formula": "BaSrFe4O8", "space_group": "P-31m", "property": "effective masses", "method": {"name": "r²SCAN+U without spin–orbit coupling or phonons, as the bare bands' conductivity masses, averaged over each edge's carriers at 300 K", "program": "The DFT code and BoltzTraP2 26.3.1"}, "notes": ["A carrier's mass is the harmonic mean over directions.", "The distance to the next band is the least at one k-point, among the states within 0.1 eV of the edge.", "The moments are held in their order, which a real crystal may have lost at 300 K. Another order, even of nearly the same energy, can halve or double a heavy mass.", "These masses can depend strongly on the U, and with the same U two codes differed by a quarter in one of our tests. Real carriers in such a crystal may hop as small polarons, which are left out.", "The remaining notes are on the crystal's structure and ground state.", "In our tests on oxides, the gap in r²SCAN with a U missed measured ones by 0.5 eV on average, and was about as often too wide as too narrow.", "r²SCAN+U can choose the wrong magnetic order, or give one to a crystal that really has none."], "caution": "Some of these results are doubtful; see the notes after them.", "values": {"electron_mass_mₑ": 24, "electron_masses_by_direction_mₑ": {"in the ab plane": 21, "along c": 37}, "electron_density_of_states_mass_mₑ": 32, "effective_density_of_conduction_states_at_300_K_per_cm3": 4.6e+21, "conduction_bottom_at": "L", "distance_to_the_next_conduction_band_of_its_spin_eV": 0.0, "hole_mass_mₑ": 4.8, "hole_masses_by_direction_mₑ": {"in the ab plane": 6.7, "along c": 3.0}, "hole_density_of_states_mass_mₑ": 9.7, "effective_density_of_valence_states_at_300_K_per_cm3": 7.5e+20, "valence_top_at": "M", "distance_to_the_next_valence_band_of_its_spin_eV": 0.01}, "structure": {"cell": {"a": 5.457, "c": 8.085}, "sites": [["Ba", "1a", 0, 0, 0], ["Sr", "1b", 0, 0, 0.5], ["Fe", "4h", "1/3", "2/3", 0.2283], ["O", "2c", "1/3", "2/3", 0], ["O", "6k", 0.3389, 0, 0.2901]], "relaxed_in": "r²SCAN+U (U = 2.5 eV on Fe)", "starting_structure": "a measured one from the Crystallography Open Database"}, "ground_state": {"method": "r²SCAN+U", "program": "dft", "energy_above_hull_meV_per_atom": 0, "magnetic_order": "antiferromagnetic"}, "notes_on_the_results": {"notes": ["The conduction band comes within 0.02 eV of its bottom at M too.", "The remaining notes are on the crystal's structure and ground state.", "Learned potentials relaxed some other structures of this formula and put them higher, and DFT didn't calculate them, so one may still be lower."], "on_the_method": {"known_error": "We have no test on magnets or on bands as narrow as its electrons' and holes', whose masses depend strongly on the functional and the U, and whose real carriers often hop as small polarons."}}, "run_times": {"this_property": ["r²SCAN+U single point with band energies, 5 runs (14 atoms, 245 k-points, spin-polarised): from 8 s (bands at 1 k-point) to 37 s (bands at 320 k-points) on 16 vCPUs (AMD EPYC), summing to 1.9 min.", "BoltzTraP2, band interpolation and Boltzmann transport (14 atoms, 30 bands, 308 irreducible k-points): 13 s on 4 vCPUs (Intel Xeon).", "Together these used 32 vCPU-minutes."]}}